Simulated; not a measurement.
{"material": "amorphous Ta₄₇Ti₃₅La₁₈ oxide", "family": "optical oxide films and glasses", "design": {"base": "Ta", "second": "Ti", "second_percent": 35, "third": "La", "third_percent": 18, "fourth": null, "fourth_percent": 0}, "nominal_atomic_percent": {"La": 5.72, "O": 68.2, "Ta": 14.94, "Ti": 11.13}, "method": "The learned potential PET-MAD-S 1.6 cooled 6 melts of about 98 atoms (starting temperature 4200 to 4400 K) at 91 to 97 K/ps, with its pressure corrected to DFT's, to 45% of their starting temperature, and then to 300 K in a few ps. r²SCAN+rVV10 then relaxed each glass's atoms and volume at 0 K. Springs kept the hot anions from pairing. So fast a quench leaves more disorder than a real glass has, and the composition may really crystallise or unmix. VASP then calculated the cells in r²SCAN+rVV10 at one k-point, without spin. A cell counts as relaxed if no force is over 0.15 eV/Å. A learned potential proposes how the ions follow a strain or a field, and directions in which it slides are pinned. That can leave one cell's modulus a fifth too high. The moduli are Voigt's averages, an upper bound. Neighbours are counted within 1.32 times the cation's usual distance to its three nearest anions, and their means are over the cations. The mean bond length averages each kind of bond's median. The formation energy is from the elements' crystals and molecules, whose runs had their own cutoff and k-meshes, with no correction. The electrons' responses are plain r²SCAN's. The spectrum is of independent electrons on a finer mesh, with the empty bands raised by HSE06's shift. Tauc's line is fitted where α is 30,000 to 200,000 per cm, and no gap is given where it ends well below the cells' lowest transitions. The index is at 633 nm, from ε∞ in a finite field, with that spectrum's dispersion.", "check_against_measurements": {"summary": "Against measurements on dense films and bulk glasses of oxides and oxynitrides, this method's mean error, and its root-mean-square error in a change, were: density 1% low and 5% (45 cases); Young's modulus 18% low and 21% (29 cases); index 1% high and 3% (34 cases); dielectric constant κ 3% low and 37% (76 cases); Tauc gap 13% low and 23% (31 cases, and 1 with no value). Over amorphous materials of all sorts, they were 1% high and 2% for 50 bond lengths, and 1% high and 13% for 53 coordination numbers. No formation energy or thermal conductivity was compared.", "properties": {"density": {"bar": "met", "least_change_taken_as_resolved": "12%"}, "Young's modulus": {"bar": "missed, with an error in a change of 21% (23% among films), against a bar of 11% and 64% for predicting no change", "least_change_taken_as_resolved": "26%"}, "refractive index": {"bar": "missed, with an error in a change of 4.1% among films, against a bar of 3.5% and 19% for predicting no change", "least_change_taken_as_resolved": "7%"}, "dielectric constant κ": {"bar": "missed, with an error in a change of 37% (45% among films), against a bar of 15% and 90% for predicting no change", "least_change_taken_as_resolved": "57%"}, "Tauc gap": {"bar": "missed, with an error in a change of 23%, against a bar of 9% and 39% for predicting no change", "least_change_taken_as_resolved": "26%"}, "mean bond length": {"bar": "missed, with an error in a change of 2.7% among films, against a bar of 2% and 22% for predicting no change", "least_change_taken_as_resolved": "4%"}, "mean coordination number": {"bar": "missed, with an error in a change of 13% (15% among films), against a bar of 10% and 69% for predicting no change", "least_change_taken_as_resolved": "17%"}}}, "density_g_per_cm3": {"mean": 6.359, "standard_error": 0.091, "cells": 6}, "youngs_modulus_gpa": {"mean": 89.128, "standard_error": 6.507, "cells": 6}, "refractive_index": {"mean": 2.162, "standard_error": 0.021, "cells": 4}, "static_dielectric_constant": {"mean": 22.151, "standard_error": 0.934, "cells": 4}, "tauc_gap_ev": {"mean": 4.335, "standard_error": 0.057, "cells": 4}, "mean_coordination": {"mean": 5.979, "standard_error": 0.092, "cells": 6}, "mean_bond_length_angstrom": {"mean": 2.087, "standard_error": 0.008, "cells": 6}, "formation_energy_ev_per_atom": {"mean": -3.272, "standard_error": 0.007, "cells": 6}, "reuss_lower_bound_on_youngs_modulus_gpa": 76.902, "neighbours": {"La": {"O": {"number": 7.882, "median_distance_angstrom": 2.528}}, "O": {"La": {"number": 0.665, "median_distance_angstrom": 2.528}, "Ta": {"number": 1.258, "median_distance_angstrom": 1.975}, "Ti": {"number": 0.866, "median_distance_angstrom": 1.911}}, "Ta": {"O": {"number": 5.761, "median_distance_angstrom": 1.975}}, "Ti": {"O": {"number": 5.288, "median_distance_angstrom": 1.911}}}, "spectrum": {"note": "Near and below the gap it includes the defect states that so fast a quench leaves.", "photon_energy_ev": [3.3, 3.8, 4.3, 4.8, 5.3, 5.8, 6.3, 6.8, 7.3], "epsilon_2": [0.0, 0.0, 0.018, 0.566, 2.05, 3.659, 4.691, 5.346, 5.453]}, "notes_on_the_results": {"remarks": ["HSE06's highest filled and lowest empty levels at Γ, which may be a defect's, lie 4.28, 4.29, 4.58, 4.21 eV apart in the cells. It puts the six levels on each side of the gap 1.18 eV further apart, on average, than r²SCAN does.", "Tauc's line is fitted to the cells' mean r²SCAN spectrum of independent electrons, raised by that much, where α is 30,000 to 200,000 cm⁻¹. α first reaches 10,000 cm⁻¹ at 4.50 eV and 100,000 cm⁻¹ at 5.05 eV.", "The cells' own indices are 2.127, 2.136, 2.166, 2.220, and those cells' mean density is 6.395 g/cm³."]}, "run_times": ["melt and quench on the learned potential PET-MAD-S 1.6 (with VASP's single points, to correct its pressure), 6 runs (97 to 104 atoms): 7,030 to 12,068 s each on 4 vCPUs (AMD EPYC, Intel Xeon).", "r²SCAN+rVV10 relaxation in VASP, 6 runs (97 to 104 atoms): 519 to 5,368 s each on 16 vCPUs (AMD EPYC, Intel Xeon).", "r²SCAN response to a field in VASP, 4 runs (97 to 104 atoms): 2,402 to 3,969 s each on 16 vCPUs (AMD EPYC).", "r²SCAN+rVV10 force constants in VASP, 4 runs (97 to 104 atoms): 680 to 1,112 s each on 16 vCPUs (AMD EPYC, Intel Xeon).", "r²SCAN+rVV10 elastic constants in VASP, 6 runs (97 to 104 atoms): 1,180 to 3,458 s each on 16 vCPUs (AMD EPYC).", "HSE06 levels in VASP, 4 runs (97 to 104 atoms): 374 to 431 s each on 16 vCPUs (AMD EPYC).", "r²SCAN optical spectrum in VASP, 4 runs (97 to 104 atoms): 831 to 1,549 s each on 16 vCPUs (AMD EPYC, Intel Xeon)."]}